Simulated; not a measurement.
{"formula": "Sr2Pb2HoCu3O8", "space_group": "P4/mmm", "property": "effective masses", "method": {"name": "r²SCAN without spin–orbit coupling or phonons, as the bare bands' conductivity masses, averaged over each edge's carriers at 300 K", "program": "Our DFT code and BoltzTraP2 26.3.1", "known_error": "We have no test on magnets, whose masses depend strongly on the functional."}, "notes": ["A carrier's mass is the harmonic mean over directions.", "The distance to the next band is the least at one k-point, among the states within 0.1 eV of the edge.", "Spin–orbit coupling on its heavy atoms can change the masses markedly.", "Real 4f levels, which are left out, can lie within the gap, and then take the place of a band edge.", "The moments are held in their order, which a real crystal may have lost at 300 K. Another order, even of nearly the same energy, can halve or double a heavy mass.", "Values are capped at 50 mₑ. A heavier mass is only rough, and the interpolation's noise can make it far too light.", "The remaining notes are on the crystal's structure and ground state.", "A real form can lie above another if it is made at high pressure or temperature. DFT can also misrank two forms, as r²SCAN puts rutile above anatase, and hcp Co above bcc.", "Ho is calculated as trivalent, with its 4f electrons held in the core, so their moment and levels are left out. Its PAW file is pslibrary's, regenerated with an added f projector that was set by agreement with VASP.", "r²SCAN binds monovalent Cu in oxides too weakly against divalent Cu and the metal, by about 0.1 eV for each Cu atom in our test against measurement. So it makes Cu₂O unstable against CuO and Cu, though the real one is stable.", "The ground state's values with spin–orbit coupling are our DFT code's without it, plus the changes that VASP finds in r²SCAN, since our DFT code can't add it with our PAW files that hold 4f electrons in the core.", "r²SCAN can choose the wrong magnetic order, or give one to a crystal that really has none."], "caution": "Some of these results are doubtful; see the notes after them.", "structure": {"cell": {"a": 3.797, "c": 15.761}, "sites": [["Sr", "2g", 0, 0, 0.2196], ["Pb", "2h", 0.5, 0.5, 0.3867], ["Ho", "1a", 0, 0, 0], ["Cu", "1b", 0, 0, 0.5], ["Cu", "2h", 0.5, 0.5, 0.102], ["O", "2g", 0, 0, 0.383], ["O", "2h", 0.5, 0.5, 0.2499], ["O", "4i", 0, 0.5, 0.0909]], "relaxed_in": "r²SCAN", "starting_structure": "a calculated one from the Materials Project"}, "values": {"electron_mass_mₑ": 0.94, "electron_masses_by_direction_mₑ": {"in the ab plane": 0.7, "along c": 3.1}, "electron_density_of_states_mass_mₑ": 1.5, "effective_density_of_conduction_states_at_300_K_per_cm3": 4.8e+19, "distance_to_the_next_conduction_band_of_its_spin_eV": 0.0, "hole_mass_mₑ": 0.58, "hole_masses_by_direction_mₑ": {"in the ab plane": 0.39, "along c": "over 50"}, "hole_density_of_states_mass_mₑ": 2.7, "effective_density_of_valence_states_at_300_K_per_cm3": 1.1e+20, "distance_to_the_next_valence_band_of_its_spin_eV": 0.0}, "ground_state": {"method": "r²SCAN", "program": "our DFT code", "energy_above_hull_meV_per_atom": 15, "magnetic_order_without_4f_moments": "antiferromagnetic"}, "notes_on_the_results": {"notes": ["Two bands of one spin meet at the conduction bottom, to within 5 meV.", "Holes: 0.39 mₑ in the ab plane and over 3700 along c, with a harmonic mean of 0.58. Their density-of-states mass, with all bands and valleys, is 2.67 mₑ. At the edge's own wavevector, the next band of its spin lies 0.02 eV lower. Among the states within 0.1 eV of the edge, that vertical distance falls to zero.", "HSE06 puts a band edge in another valley, so the masses may differ from these.", "The gap of these bands, 0.50 eV, is well under HSE06's, 2.21, but HSE06 can overstate the gaps of such compounds, so either may be the nearer.", "The magnetic cell is twice as large as the crystal's primitive cell. That folds the bands, so the next band can be the same one, brought from another wavevector.", "The remaining notes are on the crystal's structure and ground state.", "Another structure of this formula, one from the Materials Project in space group P2_1/c, lies 8 meV per atom below the crystal.", "The ground state's band edges weren't searched for again with spin–orbit coupling, so its gap with that may be too wide.", "Without a U, the gap in r²SCAN of a compound with moments on an open d shell can be several times too narrow."]}, "run_times": {"this_property": ["Our DFT code, r²SCAN single point with band energies, 7 runs (32 atoms, 100 k-points, spin-polarised): from 20 s (bands at 1 k-point) to 2.7 min (bands at 320 k-points) on 16 vCPUs (AMD EPYC), summing to 12 min.", "BoltzTraP2, band interpolation and Boltzmann transport (32 atoms, 10 bands, 555 irreducible k-points): 9 s on 4 vCPUs (Intel Xeon).", "Together these used 3.3 vCPU-hours."]}}